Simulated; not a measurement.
{"title": "Sb dissolved in Hf", "series": ["Guests in Hf, on the host's site", "Sb in elemental metals, on the host's site"], "method": "Plane-wave PAW DFT in our DFT code, in a neutral periodic cell of the ideal crystal, of fixed size, at 0 K, with no zero-point energy or spin–orbit coupling. The learned potential PET-MAD-S 1.6 proposed starting structures, and gives none of the values. r²SCAN relaxed them with quicker settings: a 2×2×2 k-mesh, a smearing of 0.2 eV, coarser grids, larger cores for a host's late metals, and plane waves that fade out around 390 eV. r²SCAN's energies are single points at those structures, on a 5×5×5 mesh (interpolated from a coarser one) with that cutoff at 390 eV and a search for lower electronic and magnetic states, and are extrapolated from a smearing of 0.1 eV to none. PBEsol, RPBE and optB86b-vdW gave single points on the coarse mesh, with spin only where r²SCAN has moments and with those structures stretched to each one's own lattice, and take r²SCAN's correction for the mesh.", "definitions": "A solution energy is that of putting one guest atom in the crystal, and is positive where that costs energy. The guest comes from rhombohedral Sb. A removed host atom joins the host. A relaxation volume is by how much the defect would swell the crystal at a fixed shape (which the bulk modulus also assumes), from the cell's pressure. The strain energy is roughly what that swelling would take off the solution energy, and hasn't been taken off. A route's highest saddle includes the making of any vacancy, and so is its activation energy in equilibrium, along its easiest direction. Routes and sites that aren't listed aren't compared, and may be lower.", "known_errors": "These solution energies haven't been checked against measurements. In metals, solutes' activation energies by vacancies were on average 6% off the measured ones, and their differences 74%. That misses our mark for the differences. In tests, a final mesh 1.6 times as dense moved 9 solution energies by 0.03 eV on average (0.9% of their size, and 0.06 eV at most). Cells of twice the size moved 15 solution energies by 0.05 eV on average (1.4% of their size, and 0.19 eV at most). VASP in our DFT code's place moved 9 solution energies by 0.01 eV on average (0.3% of their size, and 0.03 eV at most).", "host": {"name": "Hf", "structure": "hexagonal close-packed", "space_group": "P6_3/mmc (194)", "r²SCAN lattice constants, Å": [3.199, 3.199, 5.047], "r²SCAN bulk modulus, GPa": 110, "supercell": "96 sites, at least 12.79 Å from their images"}, "sites": {"on the Hf site": {"solution energy, eV": {"r²SCAN": -0.96, "PBEsol": -1.02, "RPBE": -0.74, "optB86b-vdW": -0.87}, "agreement": "r²SCAN, PBEsol, RPBE and optB86b-vdW put it from -1.02 to -0.74 eV, a spread of 29% of r²SCAN's value.", "in r²SCAN": {"guest's nearest atoms' distances, Å": {"Hf": [3.12, 3.12, 3.12, 3.12, 3.13, 3.13, 3.18, 3.18, 3.18, 3.18, 3.18, 3.18]}, "guest's moment, μB": 0.0, "relaxation volume, Å³": -2.8, "those distances in the perfect crystal, Å": {"Hf": [3.13, 3.13, 3.13, 3.13, 3.13, 3.13, 3.2, 3.2, 3.2, 3.2, 3.2, 3.2]}, "guest's distance from the site, Å": 0.0, "largest move of a host atom, Å": 0.05, "strain energy of the fixed cell, eV": 0.0, "atoms around the guest (x y z from it, Å)": "Hf 0.01 1.83 -2.53; Hf -1.59 -0.92 -2.53; Hf 0.01 1.83 2.53; Hf -1.58 -0.92 2.53; Hf 1.59 -0.93 -2.53; Hf 1.59 -0.92 2.53; Hf 1.61 2.74 0.00; Hf -1.56 -2.77 0.00; Hf -3.18 0.03 0.00; Hf 1.57 -2.77 0.00; Hf -1.62 2.74 0.00; Hf 3.18 0.03 0.00"}}}, "compared": {"each route's highest saddle over the guest on its lowest site, eV": {"by vacancies": {"r²SCAN": 3.24, "PBEsol": 3.07, "RPBE": 2.92, "optB86b-vdW": 3.0}}}, "run_times": ["r²SCAN relaxation of the perfect supercell, in our DFT code (96 atoms): 105 s on 16 vCPUs (AMD EPYC).", "r²SCAN single points at the full cutoff, on the fine mesh with a search for lower electronic states, and on the coarse mesh, in our DFT code (96 atoms): 1,167 s on 32 vCPUs (AMD EPYC).", "single points in PBEsol, RPBE, optB86b-vdW, in our DFT code (96 atoms): 333 s on 8 vCPUs (AMD EPYC).", "relaxations of a reference crystal or molecule in each functional, in our DFT code, 4 runs (2 to 6 atoms): 8 to 56 s each on 8 vCPUs (AMD EPYC).", "a search for single sites' forms with the learned potential PET-MAD-S 1.6, which only proposes structures (96 atoms): 52 s on 4 vCPUs (AMD EPYC).", "r²SCAN relaxations of one site, in our DFT code (96 atoms): 293 s on 8 vCPUs (AMD EPYC 9755).", "r²SCAN single points at the full cutoff, on the fine mesh with a search for lower electronic states, and on the coarse mesh, in our DFT code (96 atoms): 51 s on one H100.", "single points in PBEsol, RPBE, optB86b-vdW, in our DFT code (96 atoms): 14 s on one H100."]}